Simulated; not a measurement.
{"formula": "In7IrTaO8", "space_group": "F-43m", "property": "Mössbauer parameters", "of": {"nucleus": "193Ir"}, "method": {"name": "r²SCAN", "program": "dft", "known_error": "In our tests its isomer shifts missed 7 measured ones by 0.12 mm/s on average, of a range of 2.5, but none was in an alloy."}, "notes": ["The parameters are for atoms at rest. They are calculated with harder PAW data than usual. Velocities are for the γ ray of 73 keV.", "The hyperfine field rests on the calculated magnetic order, leaves out its orbital and dipolar parts, which can be as large, and isn't given as a value. It has hardly been tested at this nucleus, and may be several times off.", "The isomer shift is against Ir metal, from the density at the nucleus by a straight line that is fitted to the measured shifts of 7 sites. So few sites make the known error itself unsure, and five of them are complex ions, which we calculated in salts of our own choice.", "The values leave out spin–orbit coupling.", "The remaining notes are on the crystal's structure and ground state.", "Without a U, r²SCAN can turn an insulating oxide or halide with moments into a metal.", "r²SCAN can give a metal moments that are too large, or that the real one lacks, and can choose the wrong order."], "caution": "The crystal's structure or ground state is in some doubt; see the notes after the results.", "values": {"sites": {"Ir": {"isomer_shift_mm_per_s": -0.59, "quadrupole_splitting_mm_per_s": 0, "contact_hyperfine_field_T": null}}}, "structure": {"cell": {"a": 10.354}, "sites": [["In", "4a", 0, 0, 0], ["In", "24g", 0.5022, 0.25, 0.25], ["Ir", "4c", 0.25, 0.25, 0.25], ["Ta", "4b", 0.5, 0.5, 0.5], ["O", "16e", 0.603, 0.603, 0.603], ["O", "16e", 0.8713, 0.8713, 0.8713]], "relaxed_in": "r²SCAN", "starting_structure": "a calculated one from the Open Quantum Materials Database"}, "ground_state": {"method": "r²SCAN", "program": "dft", "energy_above_hull_meV_per_atom": 58, "magnetic_order": "ferromagnetic", "kind_of_order_is_decided_in_this_method": false}, "notes_on_the_results": {"notes": ["At Ir the calculation gives a contact hyperfine field of +13.5 T, counted as positive along the crystal's net spin moment.", "By Löwdin's projections, Ir's d orbitals hold 8.21 electrons. These counts move charge from anions to cations, so they compare only between sites with like neighbours, and to about 0.03 electron.", "The remaining notes are on the crystal's structure and ground state.", "The magnetic order is undecided, since the lowest states are too close to rank with confidence.", "The ground state's Fermi level lies about 1.1 eV above a gap of about 0.8 eV, with 1 electron between them for every 17 atoms."]}, "run_times": {"this_property": ["r²SCAN single point with electric field gradients, 2 runs (17 atoms, spin-polarised, 800 eV cutoff): 1.7 min (7×7×7 k-mesh) and 2.1 min (9×9×9 k-mesh) on 16 vCPUs (AMD EPYC).", "r²SCAN single point (17 atoms, 7×7×7 k-mesh, spin-polarised): 24 s on 16 vCPUs (AMD EPYC).", "Together these used 67 vCPU-minutes."]}}